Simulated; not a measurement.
{"material": "MoSSe on Mo₀.₇₅W₀.₂₅Te₂", "family": "stacked monolayers of transition-metal dichalcogenides", "design": {"first": "Mo0.75W0.25Te2", "second": "MoSSe"}, "what": "The band offsets of one monolayer on another. The barrier for an electron is the second sheet's conduction edge less the first's, and for a hole the first's valence edge less the second's. Where a sheet's two faces are of different elements, the one named last faces the other sheet. A polar sheet's free structure may be given either way up. No sheet's stability was tested. Structures are Cartesian, in Å.", "method": "Each free sheet is relaxed in r²SCAN+rVV10 within its structure type, after a rough relaxation in PBEsol. Its band edges against the vacuum are HSE06's, with r²SCAN's shift by spin–orbit coupling. A slightly strained common cell, relaxed in r²SCAN+rVV10, adds the dipole that joining makes. It stands for a twisted or incommensurate stack, on which the spacing and binding depend. The sheets' mixing of states and screening of each other are left out, as are excitons, and an alloy is one ordered cell. All is in VASP, without spin polarisation.", "check_against_measurements": {"summary": "Five measured barriers for electrons, all between dichalcogenides of Mo, W or Pt, were missed by 0.07 eV on average, and the difference between two that share a sheet by 0.13 eV, against 0.29 for predicting no change. Three are differences of excitons' energies that neglect their binding, so are probably too small (Baranowski 2017, Catanzaro 2023, Zhao 2024), one is converted from a valence offset (Li 2021, with Goryca 2019's gaps), and the only one from tunnelling spectra was missed by 0.26 eV (Zhang 2025). No polar sheet, no sheet of Zr, Hf or Pd, and no gap or binding energy was checked.", "properties": {"barrier for electrons": {"bar": "missed, with only five measured junctions and four independent changes, where it asks for six of each (their error in a change was 0.13 eV, against 0.29 for predicting none)", "least_change_taken_as_resolved": "0.3 eV"}}, "failed": {"barrier for holes": "an error in a change of 1.12 eV, against a bar of 0.35 and 1.07 for predicting no change, mostly through three doubtful measurements among nine"}}, "warnings": ["The telluride alloy is in its prismatic form. Grown crystals with over about 8% of W are distorted semimetals instead (Rhodes et al., arXiv:1610.02480)."], "caution": "Some of these results are doubtful; see the notes after them.", "first": {"name": "Mo0.75W0.25Te2", "formula": "Mo3WTe8", "structure_type": "trigonal prisms, with the metals ordered in a 2×2 cell", "edges_against_the_facing_vacuum_eV": {"r2SCAN": {"valence": -4.986, "conduction": -3.826}, "HSE06": {"valence": -5.167, "conduction": -3.675}, "HSE06_with_spin_orbit_shift": {"valence": -5.002, "conduction": -3.675}}, "edges_in_this_cell's_zone": ["K", "K"], "gap_eV": 1.328, "least_direct_gap_eV": 1.328, "vacuum_rise_from_far_to_facing_side_eV": 0.0, "before_relaxing": {"symbols": ["Te", "Mo", "Te", "Te", "Mo", "Te", "Te", "Mo", "Te", "Te", "W", "Te"], "cell": [[7.1788, 0.0, 0.0], [-3.5894, 6.217023, 0.0], [0.0, 0.0, 17.58497]], "positions": [[0.0, 2.072341, 7.0], [0.0, 0.0, 8.792485], [0.0, 2.072341, 10.58497], [-1.7947, 5.180853, 7.0], [-1.7947, 3.108512, 8.792485], [-1.7947, 5.180853, 10.58497], [3.5894, 2.072341, 7.0], [3.5894, 0.0, 8.792485], [3.5894, 2.072341, 10.58497], [1.7947, 5.180853, 7.0], [1.7947, 3.108512, 8.792485], [1.7947, 5.180853, 10.58497]]}, "relaxed": {"symbols": ["Te", "Mo", "Te", "Te", "Mo", "Te", "Te", "Mo", "Te", "Te", "W", "Te"], "cell": [[7.085791, 0.0, 0.0], [-3.542896, 6.136475, 0.0], [0.0, 0.0, 17.594649]], "positions": [[-0.000804, 2.045028, 7.001864], [-3.540286, 6.134969, 8.797324], [-0.000804, 2.045028, 10.592785], [-1.771448, 5.113729, 7.0], [-1.771448, 3.071251, 8.797324], [-1.771448, 5.113729, 10.594649], [3.543699, 2.045028, 7.001864], [-0.00261, 6.134969, 8.797324], [3.543699, 2.045028, 10.592785], [1.771448, 5.114657, 7.001864], [1.771448, 3.068238, 8.797324], [1.771448, 5.114657, 10.592785]]}}, "second": {"name": "MoSSe", "formula": "MoSeS", "structure_type": "trigonal prisms, like MoS₂", "edges_against_the_facing_vacuum_eV": {"r2SCAN": {"valence": -5.475, "conduction": -3.816}, "HSE06": {"valence": -5.696, "conduction": -3.662}, "HSE06_with_spin_orbit_shift": {"valence": -5.606, "conduction": -3.668}}, "edges_in_this_cell's_zone": ["K", "K"], "gap_eV": 1.938, "least_direct_gap_eV": 1.938, "vacuum_rise_from_far_to_facing_side_eV": -0.748, "before_relaxing": {"symbols": ["S", "Mo", "Se"], "cell": [[3.1571, 0.0, 0.0], [-1.57855, 2.734129, 0.0], [0.0, 0.0, 17.374148]], "positions": [[-0.0, 1.822753, 7.0], [0.0, 0.0, 8.576602], [-0.0, 1.822753, 10.374148]]}, "relaxed": {"symbols": ["S", "Mo", "Se"], "cell": [[3.239897, 0.0, 0.0], [-1.619949, 2.805833, 0.0], [0.0, 0.0, 17.215508]], "positions": [[-0.0, 1.870555, 7.0], [-0.0, 0.0, 8.522285], [-0.0, 1.870555, 10.215508]]}}, "alignment": "type I, with both carriers lowest in Mo₀.₇₅W₀.₂₅Te₂", "barriers_from_first_into_second_eV": {"electron": 0.055, "hole": 0.555}, "stack": {"principal_strains": [[-0.0017, -0.0017], [0.0017, 0.0017]], "spacing_A": 3.731, "rigid_binding_meV_per_A2": 17.43, "rise_of_second_sheet_by_the_dipole_eV": 0.048, "before_relaxing": {"symbols": ["Te", "Mo", "Te", "Te", "Mo", "Te", "Te", "Mo", "Te", "Te", "W", "Te", "Te", "Mo", "Te", "Te", "Mo", "Te", "Te", "Mo", "Te", "Te", "W", "Te", "Te", "Mo", "Te", "Te", "Mo", "Te", "Te", "Mo", "Te", "Te", "W", "Te", "Te", "Mo", "Te", "Te", "Mo", "Te", "Te", "Mo", "Te", "Te", "W", "Te", "S", "Mo", "Se", "S", "Mo", "Se", "S", "Mo", "Se", "S", "Mo", "Se", "S", "Mo", "Se", "S", "Mo", "Se", "S", "Mo", "Se", "S", "Mo", "Se", "S", "Mo", "Se", "S", "Mo", "Se", "S", "Mo", "Se", "S", "Mo", "Se", "S", "Mo", "Se", "S", "Mo", "Se", "S", "Mo", "Se", "S", "Mo", "Se", "S", "Mo", "Se", "S", "Mo", "Se", "S", "Mo", "Se"], "cell": [[14.147004, 0.0, 0.0], [-7.073501, 12.251665, 0.0], [0.0, 0.0, 24.239157]], "positions": [[-0.000802, 2.041481, 7.001864], [-3.534145, 6.124329, 8.797324], [-0.000802, 2.041481, 10.592785], [-1.768375, 5.10486, 7.0], [-1.768375, 3.065925, 8.797324], [-1.768375, 5.10486, 10.594649], [3.537553, 2.041481, 7.001864], [-0.002605, 6.124329, 8.797324], [3.537553, 2.041481, 10.592785], [1.768376, 5.105787, 7.001864], [1.768376, 3.062917, 8.797324], [1.768376, 5.105787, 10.592785], [-3.537553, 8.167314, 7.001864], [-7.070896, 12.250162, 8.797324], [-3.537553, 8.167314, 10.592785], [-5.305126, 11.230693, 7.0], [-5.305126, 9.191757, 8.797324], [-5.305126, 11.230693, 10.594649], [0.000803, 8.167314, 7.001864], [-3.539355, 12.250162, 8.797324], [0.000803, 8.167314, 10.592785], [-1.768374, 11.231619, 7.001864], [-1.768375, 9.188749, 8.797324], [-1.768374, 11.231619, 10.592785], [7.0727, 2.041481, 7.001864], [3.539357, 6.124329, 8.797324], [7.0727, 2.041481, 10.592785], [5.305127, 5.10486, 7.0], [5.305127, 3.065925, 8.797324], [5.305127, 5.10486, 10.594649], [10.611055, 2.041481, 7.001864], [7.070897, 6.124329, 8.797324], [10.611055, 2.041481, 10.592785], [8.841878, 5.105787, 7.001864], [8.841878, 3.062917, 8.797324], [8.841878, 5.105787, 10.592785], [3.535949, 8.167314, 7.001864], [0.002606, 12.250162, 8.797324], [3.535949, 8.167314, 10.592785], [1.768376, 11.230693, 7.0], [1.768376, 9.191757, 8.797324], [1.768376, 11.230693, 10.594649], [7.074305, 8.167314, 7.001864], [3.534146, 12.250162, 8.797324], [7.074305, 8.167314, 10.592785], [5.305128, 11.231619, 7.001864], [5.305127, 9.188749, 8.797324], [5.305128, 11.231619, 10.592785], [9.61724, 1.244708, 17.239157], [11.478687, 1.459649, 15.716872], [9.61724, 1.244708, 14.023649], [9.24495, 4.46883, 17.239157], [11.106398, 4.683771, 15.716872], [9.24495, 4.46883, 14.023649], [6.638923, 2.534357, 17.239157], [8.500371, 2.749298, 15.716872], [6.638923, 2.534357, 14.023649], [4.032896, 0.599883, 17.239157], [5.894344, 0.814824, 15.716872], [4.032896, 0.599883, 14.023649], [6.266634, 5.758479, 17.239157], [8.128081, 5.97342, 15.716872], [6.266634, 5.758479, 14.023649], [3.660607, 3.824006, 17.239157], [5.522054, 4.038947, 15.716872], [3.660607, 3.824006, 14.023649], [1.05458, 1.889532, 17.239157], [2.916027, 2.104473, 15.716872], [1.05458, 1.889532, 14.023649], [5.522055, 12.206724, 17.239157], [0.31, 0.17, 15.716872], [5.522055, 12.206724, 14.023649], [5.894344, 8.982602, 17.239157], [7.755792, 9.197543, 15.716872], [5.894344, 8.982602, 14.023649], [3.288317, 7.048128, 17.239157], [5.149765, 7.263069, 15.716872], [3.288317, 7.048128, 14.023649], [0.68229, 5.113655, 17.239157], [2.543738, 5.328596, 15.716872], [0.68229, 5.113655, 14.023649], [12.223267, 3.179181, 17.239157], [-0.062289, 3.394122, 15.716872], [12.223267, 3.179181, 14.023649], [2.916028, 10.272251, 17.239157], [4.777475, 10.487192, 15.716872], [2.916028, 10.272251, 14.023649], [0.310001, 8.337777, 17.239157], [2.171448, 8.552718, 15.716872], [0.310001, 8.337777, 14.023649], [-2.296026, 6.403304, 17.239157], [-0.434579, 6.618245, 15.716872], [-2.296026, 6.403304, 14.023649], [-0.062289, 11.5619, 17.239157], [1.799159, 11.776841, 15.716872], [-0.062289, 11.5619, 14.023649], [-2.668316, 9.627426, 17.239157], [-0.806868, 9.842367, 15.716872], [-2.668316, 9.627426, 14.023649], [8.872661, 7.692953, 17.239157], [-3.412895, 7.907894, 15.716872], [8.872661, 7.692953, 14.023649], [-5.646632, 10.917075, 17.239157], [-3.785185, 11.132016, 15.716872], [-5.646632, 10.917075, 14.023649]]}, "relaxed": {"symbols": ["Te", "Mo", "Te", "Te", "Mo", "Te", "Te", "Mo", "Te", "Te", "W", "Te", "Te", "Mo", "Te", "Te", "Mo", "Te", "Te", "Mo", "Te", "Te", "W", "Te", "Te", "Mo", "Te", "Te", "Mo", "Te", "Te", "Mo", "Te", "Te", "W", "Te", "Te", "Mo", "Te", "Te", "Mo", "Te", "Te", "Mo", "Te", "Te", "W", "Te", "S", "Mo", "Se", "S", "Mo", "Se", "S", "Mo", "Se", "S", "Mo", "Se", "S", "Mo", "Se", "S", "Mo", "Se", "S", "Mo", "Se", "S", "Mo", "Se", "S", "Mo", "Se", "S", "Mo", "Se", "S", "Mo", "Se", "S", "Mo", "Se", "S", "Mo", "Se", "S", "Mo", "Se", "S", "Mo", "Se", "S", "Mo", "Se", "S", "Mo", "Se", "S", "Mo", "Se", "S", "Mo", "Se"], "cell": [[14.147004, 0.0, 0.0], [-7.073501, 12.251665, 0.0], [0.0, 0.0, 24.543392]], "positions": [[-0.001125, 2.04117, 7.002121], [-3.533596, 6.12458, 8.8001], [-0.004975, 2.042582, 10.597664], [-1.768385, 5.105089, 7.000136], [-1.768583, 3.066483, 8.79844], [-1.76772, 5.102499, 10.60124], [3.537919, 2.041433, 7.002213], [-0.002704, 6.123223, 8.799486], [3.537052, 2.041405, 10.600144], [1.768391, 5.106308, 7.002155], [1.768409, 3.063321, 8.801035], [1.771656, 5.106707, 10.598143], [-3.538034, 8.167106, 7.002244], [-7.071253, 12.250187, 8.799722], [-3.537364, 8.166557, 10.60072], [-5.305221, 11.230763, 7.0], [-5.304667, 9.191518, 8.800053], [-5.302495, 11.232773, 10.595196], [0.001241, 8.167089, 7.001971], [-3.538808, 12.250818, 8.799017], [-0.000953, 8.166066, 10.592802], [-1.76842, 11.232115, 7.002147], [-1.769563, 9.189095, 8.800153], [-1.76861, 11.232615, 10.60019], [7.072339, 2.041414, 7.002026], [3.539882, 6.124585, 8.799444], [7.074286, 2.038173, 10.594716], [5.305064, 5.104786, 7.000126], [5.304662, 3.065904, 8.799982], [5.303273, 5.103865, 10.600109], [10.611294, 2.041226, 7.002154], [7.069791, 6.12454, 8.799207], [10.61413, 2.043135, 10.599002], [8.841864, 5.106328, 7.002061], [8.842805, 3.063318, 8.800493], [8.839608, 5.109439, 10.595444], [3.535368, 8.167203, 7.002126], [0.00292, 12.249262, 8.798969], [3.536791, 8.1695, 10.598266], [1.768472, 11.230735, 7.000183], [1.768518, 9.192961, 8.799804], [1.766996, 11.232283, 10.601977], [7.074871, 8.167148, 7.00216], [3.533658, 12.250059, 8.800489], [7.074889, 8.16631, 10.599531], [5.305116, 11.232259, 7.002134], [5.305457, 9.188322, 8.799586], [5.304287, 11.22817, 10.597572], [9.616473, 1.244284, 17.542521], [11.478165, 1.460283, 16.021483], [9.61531, 1.242523, 14.328262], [9.244954, 4.468413, 17.542941], [11.107105, 4.683416, 16.021411], [9.24672, 4.466177, 14.333252], [6.638523, 2.534954, 17.543187], [8.499929, 2.748598, 16.022782], [6.636533, 2.537101, 14.333773], [4.03254, 0.598854, 17.542429], [5.893817, 0.814806, 16.02145], [4.032106, 0.5987, 14.327194], [6.265562, 5.757705, 17.542564], [8.129042, 5.973383, 16.022126], [6.269522, 5.759899, 14.329321], [3.661243, 3.823301, 17.541935], [5.521581, 4.040179, 16.022024], [3.660548, 3.824571, 14.326179], [1.05482, 1.889714, 17.542732], [2.91706, 2.104381, 16.021686], [1.058803, 1.88974, 14.330364], [5.521897, 12.207365, 17.542857], [0.310434, 0.170405, 16.023061], [5.52241, 12.209958, 14.330864], [5.893878, 8.982418, 17.542599], [7.754984, 9.196668, 16.022095], [5.89196, 8.984092, 14.327361], [3.288841, 7.047448, 17.542852], [5.14976, 7.263059, 16.021009], [3.286954, 7.044276, 14.329702], [0.681341, 5.113934, 17.542797], [2.542928, 5.327708, 16.02191], [0.679319, 5.113797, 14.329916], [12.224005, 3.179433, 17.542459], [-0.062372, 3.393937, 16.021175], [12.223348, 3.178664, 14.325394], [2.916275, 10.272246, 17.542325], [4.777447, 10.487991, 16.021693], [2.917762, 10.27184, 14.326919], [0.310482, 8.337783, 17.543392], [2.172714, 8.552336, 16.022614], [0.312045, 8.339044, 14.336302], [-2.296311, 6.402427, 17.542446], [-0.4354, 6.618628, 16.022552], [-2.297486, 6.405709, 14.328044], [-0.062304, 11.561495, 17.54248], [1.799104, 11.776227, 16.021326], [-0.061221, 11.562942, 14.326368], [-2.668287, 9.627983, 17.54259], [-0.806676, 9.843217, 16.021847], [-2.667921, 9.626763, 14.326647], [8.873346, 7.693252, 17.542371], [-3.412981, 7.908319, 16.021552], [8.873235, 7.692539, 14.326818], [-5.64505, 10.915956, 17.543189], [-3.784993, 11.131273, 16.021505], [-5.648719, 10.914844, 14.335242]]}}, "notes_on_the_results": {"warnings": ["One barrier is too near zero for this method to settle the type of alignment."]}, "run_times": ["r²SCAN+rVV10 relaxation of a free sheet in VASP, on 5×5 k-points (12 atoms): 1,678 s on 16 vCPUs (AMD EPYC).", "r²SCAN and HSE06 bands of a free sheet in VASP, on 6×6 k-points (12 atoms): 240 s on 60 vCPUs (AMD EPYC).", "r²SCAN bands of a free sheet with spin–orbit coupling in VASP, on 6×6 k-points (12 atoms): 184 s on 60 vCPUs (Intel Xeon).", "r²SCAN+rVV10 relaxation of a free sheet in VASP, on 10×10 k-points (3 atoms): 259 s on 16 vCPUs (AMD EPYC).", "r²SCAN and HSE06 bands of a free sheet in VASP, on 18×18 k-points (3 atoms): 279 s on 16 vCPUs (Intel Xeon).", "r²SCAN bands of a free sheet with spin–orbit coupling in VASP, on 36×36 k-points (3 atoms): 435 s on 16 vCPUs (Intel Xeon).", "r²SCAN+rVV10 search for the stack's spacing in VASP, on 2×2 k-points (105 atoms): 6,333 s on 60 vCPUs (Intel Xeon).", "r²SCAN+rVV10 relaxation of the stack in VASP, on 2×2 k-points (105 atoms): 3,472 s on 60 vCPUs (Intel Xeon).", "r²SCAN+rVV10 energy and dipole of the stack in VASP, on 2×2 k-points (105 atoms): 974 s on 60 vCPUs (Intel Xeon).", "r²SCAN+rVV10 energy and dipole of the stack's lower sheet in VASP, on 2×2 k-points (48 atoms): 1,008 s on 60 vCPUs (Intel Xeon).", "r²SCAN+rVV10 energy and dipole of the stack's upper sheet in VASP, on 2×2 k-points (57 atoms): 1,062 s on 60 vCPUs (AMD EPYC)."]}